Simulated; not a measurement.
{"formula": "KIn4Br5", "space_group": "I4/m", "property": "Bader charges", "method": {"name": "r²SCAN+rVV10, with Bader's analysis of the density", "program": "our DFT code", "known_error": "In our tests on over 100 crystals, our DFT code's and VASP's mean charges of an element differed by 0.01 e in the median, and by about 0.3 e at most, in perchlorates, where our DFT code's match a calculation with all the electrons."}, "notes": ["A Bader charge is not an oxidation state: in a salt it's usually smaller, and in an alloy it also counts how the atoms share the space.", "Our own script averages the atoms' charges, and gives any maximum of the density on a bond between two like atoms of a non-metal or metalloid to those atoms.", "The remaining notes are on the crystal's structure and ground state.", "The gap of a halide in r²SCAN+rVV10 is typically 25 to 35% too narrow, by our tests."], "values": {"mean_charges_e": {"K": 0.83, "In": 0.72, "Br": -0.74}, "mean_basin_volumes_Å3": {"K": 21.3, "In": 31.8, "Br": 40.5}}, "structure": {"cell": {"a": 10.375, "c": 6.529}, "sites": [["K", "2a", 0, 0, 0], ["In", "8h", 0.1984, 0.3992, 0], ["Br", "2b", 0, 0, 0.5], ["Br", "8h", 0.1062, 0.7095, 0]], "relaxed_in": "r²SCAN+rVV10", "starting_structure": "a calculated one from the Alexandria database"}, "ground_state": {"method": "r²SCAN+rVV10", "program": "our DFT code", "energy_above_hull_meV_per_atom": 61, "magnetic_order": "none"}, "run_times": {"this_property": ["Our DFT code, r²SCAN+rVV10 single point with Bader charges (10 atoms, 108 k-points): 30 s on 4 vCPUs (Intel Xeon)."]}}